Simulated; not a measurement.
{"material": "amorphous Nb₀.₈Ti₀.₂O₂.₄ on Si", "family": "amorphous insulators on silicon, germanium and other cubic channels", "design": {"channel": "Si", "host": "Nb", "guest": "Ti", "share": 0.2, "nitrogen": 0}, "what": "one periodic stack of amorphous Nb₀.₈Ti₀.₂O₂.₄ and Si(001), with two interfaces", "formula": "Nb28Ti7O100Si88", "method": "A stack is periodic, with two abrupt interfaces on Si(001), and has no native oxide, interlayer, hydrogen or fixed charge. The insulator has just enough extra anions to take the electrons of the faces' cut bonds. The insulator was melted and quenched between the faces by the learned potential PET-MAD, with every mass set to 25 u, under restraints that keep the channel whole, its back bonds free of anions, the anions apart and the film unpolarised. Then r²SCAN relaxed it for up to about eight steps at one k-point, with the channel's inner planes held, and lined up the two sides by the potentials at their atoms. The insulator's edges are medians over 6 cells of the glass alone, which PET-MAD quenched and r²SCAN relaxed. They are from PBE0 with 1/ε∞ of exact exchange, in one snapshot of PET-MAD's zero-point and 300 K vibrations. The channel's edges are HSE06's at r²SCAN's lattice, with the valence edge raised as spin–orbit coupling raises r²SCAN's. The code is our DFT code, but for the channel's lattice and spin–orbit shift and the glass's ε∞, which are VASP's.", "check_against_measurements": {"summary": "This method failed its check, against internal photoemission from one group on 12 channels and photoemission from seven groups on silicon. Between channels, a change in the insulator's conduction edge over the channel's valence edge was 0.68 eV off (root mean square), where 0.5 was allowed and predicting no change gives 0.70. A change of insulator was 0.69 eV off for electrons, against 0.64, and 0.87 for holes, against 0.92. Without silica, both were about twice as far off as predicting no change. Against internal photoemission, the conduction edges of insulators other than silica lay 0.5 eV too low on silicon, on average, and 0.5 eV too high on germanium. Barriers for holes were 0.7 eV too high on average, and Al₂O₃'s and HfO₂'s on silicon 0.9 to 2.3 eV too high. Nine of the alloy channels weren't compared, SiGe among them. The channel's gap, which the barrier for electrons subtracts, is unchecked, as are the density, the permittivity and the bonds.", "properties": {}}, "caveats": ["The potential feels no long-range field, and it sets where the ions near the interface end up, and so the interface's dipole. Melting eight pairs again in r²SCAN moved their mean barriers by up to 0.7 eV, and the standard errors leave that out.", "A stack has a gap if r²SCAN gives it over 0.3 eV at its one k-point. The others are averaged in, and the mean is unsound if they are the majority.", "By our own rule, a cell is partly crystallised if its cations' strongest Bragg peak is over half a perfect crystal's. Glassy ones have 0.15 to 0.4 of it, and some lie between.", "The hybrid's gaps of these glasses can miss those of real films by about 2 eV either way. Silica's is 9.9 eV against a measured 8.9 (Afanas'ev and Stesmans, 2000)."], "this_stack": {"electron_barrier_ev": null, "hole_barrier_ev": null, "r2scan_gap_at_one_k_point_ev": 0.046}, "mean_of_all_stacks": {"electron_barrier_ev": null, "hole_barrier_ev": null, "percent_with_a_gap": 40.0}, "partly_crystallised": false, "strongest_bragg_peak_of_the_cations": 0.28, "mean_atom_of_the_channel_faces": {"bonds_to_insulator_anions": 2.125, "bonds_to_insulator_cations": 0.0, "bonds_along_the_face": 0.0, "share_with_under_four_bonds": 0.0}, "largest_force_left_ev_angstrom": 0.07, "quench_ps": 14.4, "structure_from_learned_potential": {"lattice_angstrom": [[10.88, 0.0, 0.0], [0.0, 10.88, 0.0], [0.0, 0.0, 36.688]], "sites_fractional": [["Si", 0.0238, 0.0321, 0.3675], ["Si", 0.2272, 0.2402, 0.3661], ["Si", 0.9875, 0.4746, 0.3688], ["Si", 0.2742, 0.7684, 0.3691], ["Si", 0.4488, 0.9935, 0.3905], ["Si", 0.7805, 0.2698, 0.3693], ["Si", 0.5088, 0.5305, 0.3678], ["Si", 0.717, 0.7344, 0.3724], ["Si", 0.1241, 0.3785, 0.3288], ["Si", 0.3842, 0.1209, 0.3379], ["Si", 0.126, 0.8762, 0.3351], ["Si", 0.3797, 0.6372, 0.3287], ["Si", 0.6229, 0.3753, 0.3371], ["Si", 0.8776, 0.1287, 0.3301], ["Si", 0.617, 0.8847, 0.3358], ["Si", 0.8739, 0.6297, 0.3377], ["Si", 0.0011, 0.2509, 0.2936], ["Si", 0.2541, 0.0014, 0.2981], ["Si", 0.9987, 0.7505, 0.2984], ["Si", 0.2537, 0.505, 0.2952], ["Si", 0.502, 0.249, 0.2987], ["Si", 0.7477, 0.9974, 0.2971], ["Si", 0.5091, 0.7607, 0.2949], ["Si", 0.7503, 0.5013, 0.2986], ["Si", 0.125, 0.125, 0.2595], ["Si", 0.375, 0.375, 0.2595], ["Si", 0.125, 0.625, 0.2595], ["Si", 0.375, 0.875, 0.2595], ["Si", 0.625, 0.125, 0.2595], ["Si", 0.875, 0.375, 0.2595], ["Si", 0.625, 0.625, 0.2595], ["Si", 0.875, 0.875, 0.2595], ["Si", 0.0, 0.0, 0.2224], ["Si", 0.25, 0.25, 0.2224], ["Si", 0.0, 0.5, 0.2224], ["Si", 0.25, 0.75, 0.2224], ["Si", 0.5, 0.0, 0.2224], ["Si", 0.75, 0.25, 0.2224], ["Si", 0.5, 0.5, 0.2224], ["Si", 0.75, 0.75, 0.2224], ["Si", 0.125, 0.375, 0.1853], ["Si", 0.375, 0.125, 0.1853], ["Si", 0.125, 0.875, 0.1853], ["Si", 0.375, 0.625, 0.1853], ["Si", 0.625, 0.375, 0.1853], ["Si", 0.875, 0.125, 0.1853], ["Si", 0.625, 0.875, 0.1853], ["Si", 0.875, 0.625, 0.1853], ["Si", 0.0, 0.25, 0.1483], ["Si", 0.25, 0.0, 0.1483], ["Si", 0.0, 0.75, 0.1483], ["Si", 0.25, 0.5, 0.1483], ["Si", 0.5, 0.25, 0.1483], ["Si", 0.75, 0.0, 0.1483], ["Si", 0.5, 0.75, 0.1483], ["Si", 0.75, 0.5, 0.1483], ["Si", 0.125, 0.125, 0.1112], ["Si", 0.375, 0.375, 0.1112], ["Si", 0.125, 0.625, 0.1112], ["Si", 0.375, 0.875, 0.1112], ["Si", 0.625, 0.125, 0.1112], ["Si", 0.875, 0.375, 0.1112], ["Si", 0.625, 0.625, 0.1112], ["Si", 0.875, 0.875, 0.1112], ["Si", 0.9967, 0.0036, 0.0725], ["Si", 0.2536, 0.2491, 0.0726], ["Si", 0.0034, 0.4946, 0.0759], ["Si", 0.2534, 0.7522, 0.0743], ["Si", 0.4994, 0.9993, 0.0714], ["Si", 0.7511, 0.2509, 0.0742], ["Si", 0.4924, 0.5015, 0.0729], ["Si", 0.7465, 0.7564, 0.0749], ["Si", 0.1343, 0.3843, 0.0382], ["Si", 0.3747, 0.1228, 0.0321], ["Si", 0.1297, 0.8759, 0.0378], ["Si", 0.3708, 0.6321, 0.0338], ["Si", 0.6223, 0.3739, 0.0386], ["Si", 0.8774, 0.1387, 0.034], ["Si", 0.6339, 0.8814, 0.0335], ["Si", 0.8699, 0.6192, 0.0435], ["Si", 0.0301, 0.2504, 0.9993], ["Si", 0.2176, 0.0205, 0.996], ["Si", 0.0101, 0.7264, 0.01], ["Si", 0.2343, 0.5861, 0.9841], ["Si", 0.5248, 0.2365, 0.9988], ["Si", 0.735, 0.0352, 0.9956], ["Si", 0.5337, 0.7271, 0.9993], ["Si", 0.7342, 0.5162, 0.0048], ["O", 0.7709, 0.9893, 0.4677], ["O", 0.9286, 0.808, 0.9814], ["Nb", 0.3793, 0.3875, 0.928], ["Ti", 0.3646, 0.1713, 0.6431], ["O", 0.811, 0.7117, 0.8605], ["O", 0.4508, 0.3827, 0.5545], ["O", 0.9626, 0.1928, 0.4641], ["O", 0.8816, 0.3756, 0.38], ["Ti", 0.6673, 0.8791, 0.4464], ["O", 0.0765, 0.1355, 0.8994], ["O", 0.3348, 0.8775, 0.9004], ["O", 0.0716, 0.3323, 0.7589], ["O", 0.6951, 0.5199, 0.9092], ["O", 0.561, 0.5963, 0.7312], ["O", 0.2318, 0.6838, 0.4041], ["O", 0.9464, 0.0042, 0.759], ["O", 0.5817, 0.2468, 0.8198], ["O", 0.7524, 0.7864, 0.413], ["O", 0.9773, 0.4424, 0.9056], ["O", 0.71, 0.0855, 0.6786], ["Nb", 0.672, 0.6629, 0.8808], ["O", 0.901, 0.2574, 0.8004], ["Nb", 0.1563, 0.31, 0.7072], ["O", 0.1293, 0.7129, 0.6726], ["Nb", 0.8206, 0.4069, 0.9202], ["O", 0.3899, 0.0242, 0.6191], ["O", 0.0493, 0.6502, 0.8469], ["O", 0.6356, 0.9176, 0.6285], ["O", 0.2559, 0.2549, 0.9287], ["O", 0.2653, 0.3168, 0.4054], ["O", 0.259, 0.5034, 0.4665], ["O", 0.5885, 0.0397, 0.8989], ["O", 0.4793, 0.8202, 0.5686], ["Ti", 0.4444, 0.4522, 0.7329], ["O", 0.4442, 0.5496, 0.9173], ["O", 0.8052, 0.4531, 0.9703], ["O", 0.1133, 0.9183, 0.8746], ["O", 0.4249, 0.7686, 0.6502], ["O", 0.7916, 0.3843, 0.8629], ["O", 0.7238, 0.7491, 0.9292], ["O", 0.2745, 0.5287, 0.6208], ["O", 0.368, 0.8694, 0.386], ["O", 0.5928, 0.5897, 0.8398], ["O", 0.9821, 0.755, 0.9084], ["Nb", 0.9311, 0.1767, 0.7531], ["Nb", 0.4933, 0.9166, 0.7782], ["O", 0.3185, 0.9611, 0.7782], ["O", 0.3675, 0.2901, 0.4873], ["Nb", 0.7524, 0.3103, 0.8215], ["O", 0.8654, 0.9475, 0.8905], ["O", 0.4872, 0.3098, 0.9609], ["Nb", 0.4613, 0.7706, 0.519], ["O", 0.2998, 0.3585, 0.7326], ["O", 0.5906, 0.8071, 0.4847], ["Nb", 0.1473, 0.9633, 0.7756], ["Ti", 0.4708, 0.948, 0.8761], ["O", 0.784, 0.2366, 0.9221], ["Nb", 0.8633, 0.8344, 0.9349], ["O", 0.4606, 0.4813, 0.781], ["O", 0.4438, 0.3202, 0.6305], ["Nb", 0.3545, 0.444, 0.5158], ["O", 0.3167, 0.2483, 0.8125], ["Nb", 0.3341, 0.3831, 0.5955], ["O", 0.2187, 0.4457, 0.8946], ["O", 0.7653, 0.1436, 0.8527], ["O", 0.8888, 0.8753, 0.8178], ["O", 0.2143, 0.4741, 0.8107], ["Nb", 0.1489, 0.305, 0.8059], ["Nb", 0.5062, 0.7214, 0.6959], ["O", 0.1325, 0.4543, 0.6807], ["Nb", 0.3874, 0.7182, 0.9184], ["O", 0.1257, 0.1376, 0.3784], ["O", 0.0116, 0.2929, 0.9565], ["Nb", 0.8666, 0.1003, 0.4394], ["O", 0.0129, 0.1998, 0.7079], ["O", 0.7517, 0.9028, 0.723], ["Ti", 0.4786, 0.8839, 0.6159], ["Nb", 0.3901, 0.2396, 0.4388], ["O", 0.7717, 0.1968, 0.74], ["Nb", 0.1901, 0.5554, 0.8552], ["O", 0.1185, 0.131, 0.9974], ["O", 0.1207, 0.1284, 0.7907], ["O", 0.7408, 0.697, 0.7761], ["O", 0.439, 0.5968, 0.5126], ["O", 0.4834, 0.009, 0.8297], ["O", 0.5331, 0.0777, 0.7505], ["Nb", 0.4386, 0.2004, 0.8437], ["O", 0.2307, 0.4514, 0.5474], ["O", 0.6166, 0.6248, 0.3812], ["Ti", 0.2334, 0.5798, 0.6656], ["O", 0.3335, 0.8406, 0.5019], ["O", 0.2745, 0.4566, 0.9664], ["Nb", 0.7421, 0.9191, 0.672], ["O", 0.2211, 0.9868, 0.9527], ["O", 0.4753, 0.8501, 0.7263], ["O", 0.6597, 0.752, 0.6774], ["O", 0.9576, 0.9989, 0.4063], ["O", 0.2581, 0.6837, 0.9497], ["O", 0.9154, 0.8952, 0.665], ["O", 0.0836, 0.3141, 0.8514], ["Nb", 0.9888, 0.814, 0.8552], ["O", 0.4123, 0.505, 0.4016], ["O", 0.7105, 0.4468, 0.7909], ["O", 0.2497, 0.2444, 0.6017], ["O", 0.5328, 0.286, 0.4253], ["O", 0.5565, 0.337, 0.7201], ["O", 0.7636, 0.1909, 0.407], ["O", 0.1476, 0.924, 0.7229], ["Nb", 0.101, 0.3001, 0.9101], ["O", 0.5013, 0.7548, 0.7915], ["Nb", 0.033, 0.8257, 0.6989], ["O", 0.0757, 0.4941, 0.4047], ["O", 0.3696, 0.5757, 0.6955], ["O", 0.4829, 0.7712, 0.9592], ["Nb", 0.2445, 0.5172, 0.4185], ["O", 0.4428, 0.3158, 0.881], ["Ti", 0.206, 0.0176, 0.9034], ["O", 0.5362, 0.7868, 0.883], ["O", 0.7875, 0.9976, 0.9546], ["O", 0.6696, 0.9335, 0.7889], ["O", 0.625, 0.1329, 0.9857], ["Nb", 0.601, 0.587, 0.7884], ["O", 0.3073, 0.6634, 0.8671], ["O", 0.5705, 0.9632, 0.4153], ["Nb", 0.5991, 0.1683, 0.7142], ["O", 0.4742, 0.1398, 0.68], ["O", 0.344, 0.0861, 0.8782], ["O", 0.2342, 0.2029, 0.6755], ["Nb", 0.8066, 0.8536, 0.7713], ["O", 0.6322, 0.6166, 0.9908], ["O", 0.3731, 0.0771, 0.422], ["O", 0.1102, 0.8457, 0.8077], ["O", 0.9518, 0.7584, 0.7359], ["Nb", 0.7565, 0.0844, 0.8978], ["O", 0.0891, 0.6146, 0.9907]]}, "structure_after_r2scan": {"lattice_angstrom": [[10.88, 0.0, 0.0], [0.0, 10.88, 0.0], [0.0, 0.0, 36.688]], "sites_fractional": [["Si", 0.0189, 0.0301, 0.3678], ["Si", 0.2174, 0.24, 0.3658], ["Si", 0.9819, 0.4745, 0.3684], ["Si", 0.2718, 0.7669, 0.3695], ["Si", 0.4392, 0.9958, 0.3904], ["Si", 0.7781, 0.2692, 0.3699], ["Si", 0.504, 0.5287, 0.3681], ["Si", 0.7096, 0.7328, 0.3725], ["Si", 0.1182, 0.3791, 0.3282], ["Si", 0.3781, 0.1226, 0.3384], ["Si", 0.1228, 0.8747, 0.3358], ["Si", 0.3766, 0.6359, 0.329], ["Si", 0.6201, 0.3741, 0.338], ["Si", 0.8735, 0.1276, 0.3306], ["Si", 0.6139, 0.8846, 0.3354], ["Si", 0.8692, 0.6307, 0.3381], ["Si", 0.9978, 0.2479, 0.2936], ["Si", 0.252, 0.9996, 0.2984], ["Si", 0.997, 0.7491, 0.2984], ["Si", 0.2518, 0.5035, 0.2951], ["Si", 0.5006, 0.2478, 0.299], ["Si", 0.7463, 0.9957, 0.2969], ["Si", 0.507, 0.7587, 0.2949], ["Si", 0.7482, 0.4997, 0.2989], ["Si", 0.125, 0.125, 0.2595], ["Si", 0.375, 0.375, 0.2595], ["Si", 0.125, 0.625, 0.2595], ["Si", 0.375, 0.875, 0.2595], ["Si", 0.625, 0.125, 0.2595], ["Si", 0.875, 0.375, 0.2595], ["Si", 0.625, 0.625, 0.2595], ["Si", 0.875, 0.875, 0.2595], ["Si", 0.0, 0.0, 0.2224], ["Si", 0.25, 0.25, 0.2224], ["Si", 0.0, 0.5, 0.2224], ["Si", 0.25, 0.75, 0.2224], ["Si", 0.5, 0.0, 0.2224], ["Si", 0.75, 0.25, 0.2224], ["Si", 0.5, 0.5, 0.2224], ["Si", 0.75, 0.75, 0.2224], ["Si", 0.125, 0.375, 0.1853], ["Si", 0.375, 0.125, 0.1853], ["Si", 0.125, 0.875, 0.1853], ["Si", 0.375, 0.625, 0.1853], ["Si", 0.625, 0.375, 0.1853], ["Si", 0.875, 0.125, 0.1853], ["Si", 0.625, 0.875, 0.1853], ["Si", 0.875, 0.625, 0.1853], ["Si", 0.0, 0.25, 0.1483], ["Si", 0.25, 0.0, 0.1483], ["Si", 0.0, 0.75, 0.1483], ["Si", 0.25, 0.5, 0.1483], ["Si", 0.5, 0.25, 0.1483], ["Si", 0.75, 0.0, 0.1483], ["Si", 0.5, 0.75, 0.1483], ["Si", 0.75, 0.5, 0.1483], ["Si", 0.125, 0.125, 0.1112], ["Si", 0.375, 0.375, 0.1112], ["Si", 0.125, 0.625, 0.1112], ["Si", 0.375, 0.875, 0.1112], ["Si", 0.625, 0.125, 0.1112], ["Si", 0.875, 0.375, 0.1112], ["Si", 0.625, 0.625, 0.1112], ["Si", 0.875, 0.875, 0.1112], ["Si", 0.9977, 0.0016, 0.0731], ["Si", 0.2511, 0.2518, 0.0724], ["Si", 0.0041, 0.4923, 0.0759], ["Si", 0.2548, 0.7504, 0.0745], ["Si", 0.5004, 0.9982, 0.0718], ["Si", 0.752, 0.2482, 0.0743], ["Si", 0.4945, 0.5001, 0.0733], ["Si", 0.7469, 0.7547, 0.0751], ["Si", 0.1363, 0.3903, 0.0356], ["Si", 0.3742, 0.123, 0.0334], ["Si", 0.1298, 0.8739, 0.0385], ["Si", 0.3747, 0.6304, 0.0347], ["Si", 0.6231, 0.3709, 0.0389], ["Si", 0.8765, 0.1322, 0.0342], ["Si", 0.6333, 0.878, 0.0335], ["Si", 0.8696, 0.6165, 0.0441], ["Si", 0.0287, 0.2434, 0.0012], ["Si", 0.2207, 0.0181, 0.9981], ["Si", 0.0097, 0.7244, 0.0109], ["Si", 0.2259, 0.5516, 0.9934], ["Si", 0.526, 0.2308, 0.9999], ["Si", 0.7345, 0.0284, 0.9962], ["Si", 0.5336, 0.7226, 0.0002], ["Si", 0.7353, 0.5126, 0.0052], ["O", 0.7583, 0.9856, 0.4673], ["O", 0.9238, 0.8054, 0.983], ["Nb", 0.3772, 0.375, 0.9292], ["Ti", 0.3654, 0.1545, 0.6426], ["O", 0.8082, 0.6992, 0.8623], ["O", 0.4449, 0.3716, 0.5542], ["O", 0.9537, 0.1817, 0.4663], ["O", 0.8782, 0.3756, 0.3812], ["Ti", 0.654, 0.8788, 0.4456], ["O", 0.0717, 0.1076, 0.9089], ["O", 0.3319, 0.8596, 0.901], ["O", 0.0792, 0.3052, 0.7578], ["O", 0.6952, 0.5017, 0.9083], ["O", 0.564, 0.578, 0.731], ["O", 0.2306, 0.6831, 0.405], ["O", 0.946, 0.9828, 0.76], ["O", 0.5835, 0.226, 0.8216], ["O", 0.7429, 0.7865, 0.4134], ["O", 0.9748, 0.4226, 0.9035], ["O", 0.7182, 0.0705, 0.6812], ["Nb", 0.6695, 0.6488, 0.8816], ["O", 0.9199, 0.2487, 0.8017], ["Nb", 0.1607, 0.2841, 0.7077], ["O", 0.1312, 0.6847, 0.6727], ["Nb", 0.8214, 0.393, 0.9213], ["O", 0.3927, 0.0064, 0.62], ["O", 0.0448, 0.6386, 0.8512], ["O", 0.6378, 0.9042, 0.6304], ["O", 0.2551, 0.2352, 0.9301], ["O", 0.2549, 0.3162, 0.405], ["O", 0.2526, 0.4958, 0.4668], ["O", 0.5859, 0.0319, 0.8955], ["O", 0.4865, 0.8096, 0.5686], ["Ti", 0.4483, 0.4347, 0.7326], ["O", 0.4452, 0.5353, 0.9181], ["O", 0.8057, 0.4477, 0.9705], ["O", 0.1137, 0.9086, 0.8746], ["O", 0.4312, 0.7513, 0.6492], ["O", 0.788, 0.3652, 0.861], ["O", 0.7225, 0.732, 0.9304], ["O", 0.273, 0.508, 0.6203], ["O", 0.3666, 0.8663, 0.3868], ["O", 0.5944, 0.5761, 0.8392], ["O", 0.9814, 0.7479, 0.9109], ["Nb", 0.9376, 0.157, 0.7541], ["Nb", 0.4908, 0.8991, 0.7783], ["O", 0.3163, 0.9334, 0.7754], ["O", 0.3711, 0.2861, 0.4865], ["Nb", 0.757, 0.2883, 0.8202], ["O", 0.8612, 0.9322, 0.8906], ["O", 0.4893, 0.299, 0.9609], ["Nb", 0.45, 0.7642, 0.5192], ["O", 0.3066, 0.335, 0.7307], ["O", 0.5675, 0.8044, 0.4823], ["Nb", 0.1446, 0.9388, 0.7749], ["Ti", 0.4669, 0.9283, 0.8756], ["O", 0.7821, 0.2233, 0.9212], ["Nb", 0.858, 0.8243, 0.9364], ["O", 0.4595, 0.4647, 0.7804], ["O", 0.4402, 0.3061, 0.6305], ["Nb", 0.3433, 0.4337, 0.5152], ["O", 0.3092, 0.2295, 0.8145], ["Nb", 0.3307, 0.3626, 0.5941], ["O", 0.2128, 0.4277, 0.897], ["O", 0.7751, 0.1254, 0.8513], ["O", 0.8893, 0.8591, 0.8189], ["O", 0.1907, 0.4487, 0.8146], ["Nb", 0.1372, 0.2771, 0.8091], ["Nb", 0.5099, 0.7021, 0.6951], ["O", 0.1338, 0.427, 0.6809], ["Nb", 0.3792, 0.7007, 0.9225], ["O", 0.1186, 0.1372, 0.3795], ["O", 0.0048, 0.2896, 0.9584], ["Nb", 0.8602, 0.0936, 0.4395], ["O", 0.0148, 0.1725, 0.7083], ["O", 0.7524, 0.8817, 0.7236], ["Ti", 0.483, 0.8676, 0.6157], ["Nb", 0.3819, 0.2365, 0.437], ["O", 0.7746, 0.1813, 0.7453], ["Nb", 0.1829, 0.5394, 0.8583], ["O", 0.1187, 0.1258, 0.9949], ["O", 0.1189, 0.1022, 0.7907], ["O", 0.7425, 0.6792, 0.7773], ["O", 0.4201, 0.5906, 0.5158], ["O", 0.4719, 0.9854, 0.8283], ["O", 0.5346, 0.0601, 0.7505], ["Nb", 0.4369, 0.1855, 0.8449], ["O", 0.221, 0.4246, 0.5477], ["O", 0.6088, 0.6247, 0.3827], ["Ti", 0.2337, 0.5529, 0.6656], ["O", 0.3166, 0.8363, 0.5078], ["O", 0.2793, 0.4406, 0.9671], ["Nb", 0.745, 0.9027, 0.6731], ["O", 0.2382, 0.9738, 0.9557], ["O", 0.481, 0.8308, 0.725], ["O", 0.6644, 0.7334, 0.6777], ["O", 0.9541, 0.9937, 0.4067], ["O", 0.264, 0.6586, 0.9545], ["O", 0.9153, 0.872, 0.6649], ["O", 0.0868, 0.2674, 0.8566], ["Nb", 0.9898, 0.8047, 0.8579], ["O", 0.4067, 0.5005, 0.4019], ["O", 0.7102, 0.4267, 0.7902], ["O", 0.2533, 0.2187, 0.6012], ["O", 0.5237, 0.2754, 0.4209], ["O", 0.5657, 0.3219, 0.7213], ["O", 0.7612, 0.1915, 0.4079], ["O", 0.1434, 0.9007, 0.7217], ["Nb", 0.0985, 0.2764, 0.9128], ["O", 0.5019, 0.738, 0.7908], ["Nb", 0.0331, 0.7995, 0.698], ["O", 0.0705, 0.4966, 0.4043], ["O", 0.3718, 0.5559, 0.6948], ["O", 0.4845, 0.764, 0.9594], ["Nb", 0.2385, 0.5155, 0.4183], ["O", 0.437, 0.3023, 0.8811], ["Ti", 0.2118, 0.0035, 0.9067], ["O", 0.5374, 0.7739, 0.8831], ["O", 0.7814, 0.989, 0.9543], ["O", 0.6706, 0.9149, 0.7894], ["O", 0.6253, 0.127, 0.9867], ["Nb", 0.6054, 0.5678, 0.7883], ["O", 0.3037, 0.6439, 0.8688], ["O", 0.5646, 0.9699, 0.4142], ["Nb", 0.6019, 0.1523, 0.7147], ["O", 0.4808, 0.1284, 0.68], ["O", 0.342, 0.0712, 0.8791], ["O", 0.2366, 0.1758, 0.6755], ["Nb", 0.8082, 0.8377, 0.7728], ["O", 0.6318, 0.6115, 0.9916], ["O", 0.3605, 0.0721, 0.4234], ["O", 0.1099, 0.8246, 0.8079], ["O", 0.952, 0.7365, 0.7353], ["Nb", 0.7548, 0.0704, 0.8968], ["O", 0.0874, 0.6149, 0.9909]]}, "definitions": "The barrier for holes is the channel's valence edge less the insulator's, and that for electrons is the insulator's conduction edge less the channel's. By our own rule, the glass's valence edge passes over one filled level for every 20 anions, which in oxides usually puts it 0.2 to 0.7 eV under the highest, and with nitrogen can put it further. Its conduction edge passes over up to as many empty levels that are spread over fewer than ten atoms.", "notes_on_the_results": {"why_null": "Most of this design's stacks have no gap, so charge can cross their interfaces and pin the line-up. The mean barriers are left null, as are those of each stack with no gap."}, "run_times": ["r²SCAN and HSE06 on the channel's crystal in our DFT code (8 atoms): 26 s on 16 vCPUs (Intel Xeon).", "melt, quench and vibrations of the glass with PET-MAD, 6 runs (102 atoms): 1,759 to 2,333 s each on 4 vCPUs (AMD EPYC).", "r²SCAN relaxation of the glass in our DFT code, 6 runs (102 atoms): 398 to 823 s each on 16 vCPUs (AMD EPYC).", "levels of the glass in our DFT code, once with HSE06 and twice with dielectric-dependent PBE0, 6 runs (102 atoms): 441 to 710 s each on 16 vCPUs (AMD EPYC).", "melt and quench of the insulator on the channel with PET-MAD, 10 runs (223 atoms): 763 to 1,751 s each on 16 vCPUs (AMD EPYC, Intel Xeon).", "r²SCAN relaxation of the stack in our DFT code, 10 runs (223 atoms): 182 to 575 s each on 16 vCPUs (AMD EPYC, Intel Xeon)."]}